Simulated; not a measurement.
{"formula": "MgZn4O5", "space_group": "P3m1", "property": "spin–orbit splittings at the band edges", "method": {"name": "r²SCAN with spin–orbit coupling", "program": "dft", "known_error": "In our tests on 11 semiconductors with no atom heavier than tellurium, r²SCAN's split-off energies were typically 5% under the measured ones (in Carrier and Wei, arXiv:cond-mat/0403409), while its gaps are usually too narrow, and its spin splittings have had only one test against measurement (Sakano et al., arXiv:1205.3005)."}, "notes": ["The bands, and so the gap, were made self-consistent with spin–orbit coupling, with no atom moved.", "The remaining notes are on the crystal's structure and ground state.", "The gap of an oxide of Zn, Cd, In or tetravalent Sn in r²SCAN is often half the real one."], "structure": {"cell": {"a": 3.246, "c": 25.893}, "sites": [["Mg", "1a", 0, 0, 0], ["Mg", "1a", 0, 0, 0.1992], ["Zn", "1a", 0, 0, 0.3981], ["Zn", "1a", 0, 0, 0.5985], ["Zn", "1a", 0, 0, 0.7991], ["Zn", "1b", "1/3", "2/3", 0.0984], ["Zn", "1b", "1/3", "2/3", 0.2977], ["Zn", "1b", "1/3", "2/3", 0.4983], ["Zn", "1b", "1/3", "2/3", 0.6988], ["Zn", "1b", "1/3", "2/3", 0.8992], ["O", "1a", 0, 0, 0.1228], ["O", "1a", 0, 0, 0.3215], ["O", "1a", 0, 0, 0.5219], ["O", "1a", 0, 0, 0.7225], ["O", "1a", 0, 0, 0.9236], ["O", "1b", "1/3", "2/3", 0.0221], ["O", "1b", "1/3", "2/3", 0.2214], ["O", "1b", "1/3", "2/3", 0.4217], ["O", "1b", "1/3", "2/3", 0.6222], ["O", "1b", "1/3", "2/3", 0.8227]], "relaxed_in": "r²SCAN", "starting_structure": "a calculated one from the Materials Project"}, "values": {"r²SCAN_gap_without_the_coupling_eV": 1.46, "r²SCAN_gap_with_the_coupling_eV": 1.44, "valence_top_at": "Γ", "conduction_bottom_at": "Γ", "valence_spin_splitting_meV": 0, "valence_spin_splitting_coefficient_α_eV_Å": "under 0.05", "conduction_spin_splitting_meV": 0, "conduction_spin_splitting_coefficient_α_eV_Å": "under 0.05"}, "measured": ["Measured on Zn0.8Mg0.2O (alloy, wurtzite, P63mc): optical gap 3.75 eV (film, 300 K, nominal composition, Mg fraction 0.1725 by EDX, Tauc plot of absorption)."], "ground_state": {"method": "r²SCAN", "program": "dft", "energy_above_hull_meV_per_atom": 22, "magnetic_order": "none"}, "notes_on_the_results": {"notes": ["Without the coupling, neither edge is a threefold level that lies clear of the other bands, so no split-off energy is given.", "Spins at the valence edge: the band's two branches lie within 1 meV of each other. Near Γ they have no splitting that is linear in k, or one with a coefficient under 0.05 eV Å.", "Spins at the conduction edge: the band's two branches lie within 1 meV of each other. Near Γ they have no splitting that is linear in k, or one with a coefficient under 0.05 eV Å."]}, "run_times": {"this_property": ["r²SCAN+SOC single point with band energies (20 atoms, 49 k-points, with a search for the band edges): 1.9 min on 16 vCPUs (AMD EPYC)."]}}